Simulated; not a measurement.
{"formula": "PdS2O5", "space_group": "Cmcm", "property": "band gap under pressure", "method": {"name": "r²SCAN+rVV10, from cells of slightly less and more volume with the shape and atoms relaxed, at 0 K", "program": "dft", "known_error": "In our tests of r²SCAN on nine mostly stiff crystals without moments, the gap's dE/d ln V was on average 1.0 eV from the measured one and its dE/dP 7 meV per GPa, though a soft crystal's error per GPa can be many times that."}, "notes": ["Its molecules, chains or layers are only weakly bound to one another, so the modulus, and any slope per GPa, is rough."], "caution": "Some of these results are doubtful; see the notes after them.", "structure": {"cell": {"a": 11.505, "b": 6.302, "c": 6.26}, "sites": [["Pd", "4a", 0, 0, 0], ["S", "8g", 0.1302, 0.3534, 0.25], ["O", "4c", 0, 0.4749, 0.25], ["O", "16h", 0.1263, 0.2174, 0.0525]], "relaxed_in": "r²SCAN+rVV10", "starting_structure": "a guess, made by putting other elements into another crystal's structure, and relaxing or resizing it with learned potentials"}, "values": {"gap_slope_with_pressure_meV_per_GPa": -42.2, "gap_slope_with_log_volume_eV": 0.83, "least_direct_gap_slope_with_log_volume_eV": 0.83, "hydrostatic_bulk_modulus_GPa": 19.7}, "ground_state": {"method": "r²SCAN+rVV10", "program": "dft", "energy_above_hull_meV_per_atom": 93, "band_gap_eV": 0.88, "magnetic_order": "none"}, "notes_on_the_results": {"notes": ["With 2% less and more volume (steps of 0.02 in ln V), and the shape and atoms relaxed, the pressure changes by +0.43 and −0.36 GPa, which is a bulk modulus of 19.7 GPa. Each 1% of volume changes a by 0.35%, b by 0.44% and c by 0.21%.", "The r²SCAN+rVV10 gap changes by −16 meV when squeezed and by +17 meV when stretched, so dE/d ln V is 0.83 eV and dE/dP is −42.2 meV per GPa.", "The gap stays direct, so the least direct gap has nearly the same slope.", "A slope of under 1 eV in the volume is within the method's error, so even its sign is unsure.", "The remaining notes are on the crystal's structure and ground state.", "The crystal's relaxation moved far from the starting structure.", "The crystal's relaxation began in space group C2/c with 16 atoms in the primitive cell, and ended within 0.03 Å of the higher symmetry of space group Cmcm.", "In our tests on compounds of Rh, Ir, Pd, Pt or Au with oxygen or a halogen, so narrow a gap in r²SCAN+rVV10 was typically 45 to 65% narrower than HSE06's, which may itself be too wide."]}, "run_times": {"this_property": ["r²SCAN+rVV10 relaxation in a fixed cell, 8 runs (16 atoms, 180 k-points): from 8 s (1 step) to 23 s (6 steps) on 16 vCPUs (AMD EPYC), summing to 1.7 min.", "r²SCAN+rVV10 single point with band energies, 3 runs (16 atoms, bands at 40 k-points): from 7 s (96 k-points) to 9 s (5×5×5 k-mesh) on 16 vCPUs (AMD EPYC), summing to 24 s.", "Together these used 34 vCPU-minutes."]}}